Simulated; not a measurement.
{"material": "I4/mmm MoSi₂(001) on Fm-3m TaN(100)", "family": "joints between two conductors", "design": {"substrate": "TaN Fm-3m", "film": "MoSi2", "fit": 1}, "method": "One abrupt interface between two stoichiometric slabs in vacuum, at 0 K, with the film strained to the substrate. Indices are on the axes of each space group's standard setting. Each crystal was relaxed beforehand in r²SCAN+rVV10 in VASP. The learned potential PET-MAD ranked its faces and endings, and with D3 chose the arrangement, and but for magnetic metals and some other magnets set the film's thinning and inner displacements and each slab's far face, which DFT holds as they are. r²SCAN+rVV10 in our DFT code (PAW, 480 eV, dipole correction) relaxed up to 6 Å on each side of the interface, and the same atoms of each slab alone, for up to three pairs of endings. The values are those of the pair with the highest work of separation less the cost of its two cuts, which is the potential's less what the bare slabs gain in DFT.", "check_against_measurements": {"summary": "The works were compared with published values for 30 pairs. The 6 pairs of solid elements, whose values rest on estimated surface energies, were 0.27 J/m² off (root mean square), but the 24 of a metal on a carbide, nitride or boride, mostly measured as liquid drops and then raised by 28% (the median by which the solid metals' calculated surface energies exceed their liquids' measured surface tensions), were 1.3 J/m² too high on average, and their differences hardly beat predicting none (1.15 against 1.26 J/m²). The work functions of 41 faces, nearly all of elements, were 0.31 eV off, and 0.11 eV too low on average. Works between other compounds, and the distance, are unchecked. About a fifth of the library was added after this comparison: most of its magnets, ordered alloys and semimetals, every crystal of over 24 atoms, and those with Pr, Nd or a noble gas.", "properties": {"work of separation": {"bar": "missed, with an error in a change of 1.18 J/m², against a bar of 0.45 and 1.44 for predicting no change", "least_change_taken_as_resolved": "1.45 J/m²"}, "contact potential": {"bar": "missed, with an error in a change of 0.41 eV, against a bar of 0.30 and 0.82 for predicting no change", "least_change_taken_as_resolved": "0.45 eV"}}}, "warnings": ["Nothing tests how far the two crystals would react in time, or whether this interface could be grown. Other faces, endings or oxygen contents can give very different values."], "caution": "Some of these results are doubtful; see the notes after them.", "substrate": {"formula": "TaN", "space_group": "Fm-3m", "lattice_lengths_A": [4.389, 4.389, 4.389], "face": "(100)", "cells_in_the_ending": 1, "outer_planes_before_relaxing": "TaN, TaN at 2.2 Å", "on_the_relaxed_bare_face": "each element's outermost atom lies at a depth of 0.0 Å for N and 0.4 Å for Ta", "bare_work_function_eV": 3.13}, "film": {"formula": "MoSi2", "space_group": "I4/mmm", "lattice_lengths_A": [3.198, 3.198, 7.817], "face": "(001)", "cells_in_the_ending": 1, "outer_planes_before_relaxing": "Si, Mo at 1.3 Å, Si at 2.6 Å", "on_the_relaxed_bare_face": "each element's outermost atom lies at a depth of 0.0 Å for Si and 1.2 Å for Mo", "note": "The lattice lengths are the unstrained crystal's, and the bare levels the strained film's.", "bare_work_function_eV": 4.63}, "fit": "1 cell of MoSi₂(001) on 1 of TaN(100), with [010] along [011], in 9.6 Å² and 21 atoms; the film is strained by −3.0% and −3.0% in the plane and +1.6% along its normal", "values": {"work_of_separation_J_per_m2": 3.29, "shortest_distance_across_A": 1.8, "contact_potential_eV": 1.5}, "standard_errors": {}, "definitions": {"work_of_separation_J_per_m2": "The energy to part the interface into two relaxed slabs, with the film still strained.", "shortest_distance_across_A": "The shortest distance between an atom of the substrate and one of the film.", "contact_potential_eV": "The film's work function less the substrate's, on the bare faces that join."}, "search": ["the learned potential PET-MAD, with D3's dispersion, relaxed 32 placings, and has a work of separation of 2.78 J/m² for this one", "TaN ends, before relaxing and in one cell of its face, in TaN, TaN at 2.2 Å", "MoSi₂ ends, before relaxing and in one cell of its face, in Si, Mo at 1.3 Å, Si at 2.6 Å"], "other_endings": [], "bonding": "shortest distance across 1.80 Å (Si–N, the film's atom first); contacts within 1.17 times their covalent radii and 0.7 Å of both atoms' shortest: Si–N 10.4 per nm² at 1.80 Å, Mo–Ta 10.4 per nm² at 3.32 Å", "structure": {"cell_A": [[3.103, 0.0, 0.0], [0.0, 3.103, 0.0], [0.0, 0.0, 38.4]], "symbols": "Ta N Ta N Ta N Ta N Ta N Ta N Si Mo Si Si Mo Si Si Mo Si", "substrate_atoms": 12, "positions_from_the_learned_potential_A": [[1.27, 1.45, 7.75], [2.83, 3.0, 7.39], [2.87, 3.02, 9.67], [1.31, 1.48, 9.92], [1.26, 1.46, 12.14], [2.8, 3.01, 11.93], [2.97, 3.04, 14.13], [1.42, 1.49, 14.43], [1.4, 1.49, 16.65], [2.94, 3.04, 16.33], [0.03, 3.06, 18.62], [1.59, 1.51, 18.89], [1.59, 1.5, 31.01], [0.03, 3.06, 29.7], [1.59, 1.51, 28.45], [0.03, 3.06, 27.13], [1.58, 1.51, 25.83], [0.03, 3.06, 24.54], [1.59, 1.51, 23.24], [0.04, 3.06, 21.93], [1.59, 1.5, 20.7]], "relaxed_positions_A": [[1.27, 1.45, 7.75], [2.83, 3.0, 7.39], [2.87, 3.02, 9.67], [1.31, 1.48, 9.92], [1.26, 1.46, 12.14], [2.8, 3.01, 11.93], [3.17, 3.12, 14.11], [1.59, 1.56, 14.44], [1.48, 1.54, 16.64], [3.04, 3.09, 16.32], [0.13, 3.09, 18.62], [1.68, 1.54, 18.93], [1.66, 1.53, 31.1], [0.11, 3.08, 29.79], [1.66, 1.53, 28.54], [0.11, 3.08, 27.22], [1.66, 1.53, 25.92], [0.11, 3.08, 24.59], [1.66, 1.53, 23.27], [0.11, 3.08, 21.94], [1.66, 1.53, 20.72]], "largest_force_eV_per_A": 0.034}, "notes_on_the_results": {"warnings": ["In the joined cell, through much of the slab of TaN, some distances between neighbours have changed by about 0.3 Å beyond any strain, so it may no longer have the structure that is named."]}, "run_times": ["structure search with the learned potential PET-MAD and D3 (21 atoms): 78 s on 16 vCPUs (AMD EPYC).", "r²SCAN+rVV10 relaxation of a slab in our DFT code, 3 runs (9 to 21 atoms): 22 to 37 s each on 16 vCPUs (AMD EPYC).", "r²SCAN+rVV10 single point of a slab in our DFT code, 3 runs (9 to 21 atoms): 7 to 17 s each on 16 vCPUs (AMD EPYC)."]}